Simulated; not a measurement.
{"property": "binding energies and charge levels of a defect pair", "host": "silicon", "formula": "Si", "space_group": "Fd-3m", "defect": "Au on a site of Si next to S on a site of Si", "symbol": "Au_Si–S_Si", "method": "The defects' values and the gaps are calculated by DFT, and not measured. The main ones are the hybrid HSE06's, with r²SCAN's beside them where those were obtained. The program is the DFT code, a plane-wave PAW code, at 420 eV, with one mean-value k-point in each supercell. In every functional the cell is held at r²SCAN's lattice, and the host's sites and the distances between them are r²SCAN's. At each charge r²SCAN relaxed many starts in the small cell (sites, bonds made or broken, spins and random moves), and the best of those in the main cell. HSE06 then relaxed the best few at the charges that might be stable, with further starts where a carrier might settle on one atom. In the main cell the lowest states' energies add r²SCAN's change from that k-point to a 2×2×2 mesh. Charged cells have Kumagai and Oba's correction (Phys. Rev. B 89, 195205), by our own code, with the static permittivity. Band edges are the perfect crystal's in the same functional, a hybrid's from a coarse mesh plus r²SCAN's change to a fine one, and they aren't shifted to the measured gap. As a check of the size, r²SCAN's lowest structures were relaxed again in the large cell. There is no spin–orbit coupling, dispersion term or vibrational energy. Each run's spin is collinear and fixed. Open shells with no net spin were tried only on dangling bonds in a covalent crystal, or where some moments had turned over by themselves. Holes on separate anions were mostly tried only with parallel spins, so their net spin is undecided.", "known_error": "Against 60 measured levels of pairs, most of them in Si and none a deep one in an oxide, this method's HSE06 missed by 0.09 eV on average and by at most 0.42, so close levels or spins may be in the wrong order, and 14 of the 60 came out metastable or at or beyond a band's edge. Against 18 measured binding energies HSE06 missed by 0.21 eV on average and by at most 0.74, nearly always binding too strongly. Other functionals' values weren't checked against measurements. Levels in wide-gap oxides and nitrides are probably less sure, since they move with the share of exact exchange. The large cell moved about 95% of r²SCAN's levels and bindings by 0.09 eV or less, though it tends to move a layered host's further. Searching 61 defects again, with three times the random moves, found a lower state in HSE06 for 5 of them, by 0.2 to 0.5 eV, and at 7 of 183 stable charges.", "definitions": "The two parts are nearest neighbours of their kinds of site, and an interstitial lies beside its partner or on an atom beside it. A binding energy is the separate parts' energy less the pair's, so it's positive where they attract. At a fixed charge the parts share it in the cheapest way that their counted states allow, which may leave a hole (h⁺) or an electron (e⁻) to the crystal. At a given Fermi level each has its own stable charge, and electrons come and go at that level. A neutral defect is the lowest of its neutral state and its charged ones with their carriers given to the crystal, at the band's edge or self-trapped. Each charge has the lowest sites, shape and spin that were found for it, so a level may join states on unlike sites. Levels are thermodynamic. Stable charges, structures and unlabelled values are HSE06's. A level at or just beyond an edge is of a localised state, and may lie inside the real gap, above all where HSE06's is too narrow. Another functional's values are for the same charges, from its own valence band, and may lie outside its own gap. They're left out where no such state was obtained in it, or its lowest isn't counted. A state isn't counted if a carrier has over 30% of its weight spread on the far half of the atoms, so shallow, hydrogen-like levels are missing, and such a donor or acceptor shows as charged across the gap. Nor is one in which the host breaks down at an extreme charge, by joining its anions with more holes than the parts bring or by further atoms leaving their sites, though most that have a milder charge's shape do count, as do most pairs with v_O at +2. Such states weren't searched in full. A state's energy is its cell's less the perfect cell's, with its electrons exchanged at the valence band's top and no reservoir for its atoms. Its nearest atoms are in Å from its middle. An atom's moment is the spin in its share of the cell, which can be a neighbour's dangling bond's. A small v is a vacancy.", "notes_with_values_in_HSE06_unless_they_name_another_method": ["Some of these results are doubtful; see the notes after them."], "band_gap_eV": {"HSE06": 1.14, "r2SCAN": 0.77}, "binding_energies": {"at_fixed_charge": [{"reaction": "Au_Si(0) + S_Si(+1) → Au_Si–S_Si(+1)", "binding_eV": {"HSE06": 1.81, "r2SCAN": 1.61, "r2SCAN_in_the_large_cell": 1.61}}, {"reaction": "Au_Si(-1) + S_Si(+1) → Au_Si–S_Si(0)", "binding_eV": {"HSE06": 1.96, "r2SCAN": 1.78, "r2SCAN_in_the_large_cell": 1.77}}, {"reaction": "Au_Si(-1) + S_Si(0) → Au_Si–S_Si(-1)", "binding_eV": {"HSE06": 1.89, "r2SCAN": 1.6, "r2SCAN_in_the_large_cell": 1.58}}], "by_fermi_level_in_HSE06": [{"fermi_level": "the valence band's top", "reaction": "Au_Si(+1) + S_Si(+2) + 2 e⁻ → Au_Si–S_Si(+1)", "binding_eV": {"HSE06": 1.08}}, {"fermi_level": "mid-gap", "reaction": "Au_Si(0) + S_Si(+1) + e⁻ → Au_Si–S_Si(0)", "binding_eV": {"HSE06": 1.85}}, {"fermi_level": "the conduction band's bottom", "reaction": "Au_Si(-1) + S_Si(0) → Au_Si–S_Si(-1)", "binding_eV": {"HSE06": 1.89}}], "between_neutral_defects_in_HSE06": {"binding_eV": {"HSE06": 2.18}, "with_their_carriers_in_the_crystal": []}, "further_apart_in_r2SCAN": {"charge": -1, "about": "Some pairings beyond nearest neighbours, on the nearest pair's kinds of site, each relaxed once at its spin, with no search. A negative energy means that it's bound more strongly.", "pairings": [{"sites_apart_Å": 3.85, "energy_above_the_nearest_pair_eV": {"r2SCAN": 0.95}}, {"sites_apart_Å": 4.52, "energy_above_the_nearest_pair_eV": {"r2SCAN": 1.37}}]}}, "stable_charges_in_HSE06": [1, 0, -1], "charge_transition_levels": [{"transition": "(+1/0)", "above_valence_band_eV": {"HSE06": 0.53, "r2SCAN": 0.35, "r2SCAN_in_the_large_cell": 0.35}, "below_conduction_band_in_HSE06_eV": 0.61}, {"transition": "(0/-1)", "above_valence_band_eV": {"HSE06": 0.97, "r2SCAN": 0.76, "r2SCAN_in_the_large_cell": 0.76}, "below_conduction_band_in_HSE06_eV": 0.17}], "levels_at_or_just_beyond_an_edge_in_HSE06": [{"transition": "(+2/+1)", "above_valence_band_eV": {"HSE06": 0.0, "r2SCAN": -0.12, "r2SCAN_in_the_large_cell": -0.07}, "below_conduction_band_in_HSE06_eV": 1.14}], "parts_alone": {"Au_Si": {"stable_charges_in_HSE06": [1, 0, -1], "charge_transition_levels": [{"transition": "(+1/0)", "above_valence_band_eV": {"HSE06": 0.19, "r2SCAN": 0.08, "r2SCAN_in_the_large_cell": 0.1}, "below_conduction_band_in_HSE06_eV": 0.96}, {"transition": "(0/-1)", "above_valence_band_eV": {"HSE06": 0.68, "r2SCAN": 0.52, "r2SCAN_in_the_large_cell": 0.51}, "below_conduction_band_in_HSE06_eV": 0.46}], "levels_at_or_just_beyond_an_edge_in_HSE06": [{"transition": "(+2/+1)", "above_valence_band_eV": {"HSE06": -0.08, "r2SCAN": -0.15, "r2SCAN_in_the_large_cell": -0.1}, "below_conduction_band_in_HSE06_eV": 1.23}, {"transition": "(-1/-2)", "above_valence_band_eV": {"HSE06": 1.18, "r2SCAN": 0.94, "r2SCAN_in_the_large_cell": 0.93}, "below_conduction_band_in_HSE06_eV": -0.04}]}, "S_Si": {"stable_charges_in_HSE06": [2, 1, 0], "charge_transition_levels": [{"transition": "(+2/+1)", "above_valence_band_eV": {"HSE06": 0.54, "r2SCAN": 0.22, "r2SCAN_in_the_large_cell": 0.22}, "below_conduction_band_in_HSE06_eV": 0.61}, {"transition": "(+1/0)", "above_valence_band_eV": {"HSE06": 0.91, "r2SCAN": 0.58, "r2SCAN_in_the_large_cell": 0.57}, "below_conduction_band_in_HSE06_eV": 0.24}]}}, "states": [{"method": "HSE06, with r²SCAN's change to the finer mesh in its energy", "charge": 3, "stable_for_fermi_levels_eV": null, "net_spin_μB": 0, "structure": "One S lies on a 4-fold site of Si, with 3 Si at 2.33 to 2.34 Å and 1 Au at 2.66 Å. One Au lies on a 4-fold site of Si, with 3 Si at 2.45 Å and 1 S at 2.66 Å. Those two atoms are 2.66 Å apart.", "energy_eV": {"HSE06": -12780.843}, "of_which_Kumagai_Oba_correction_eV": 0.963}, {"method": "HSE06, with r²SCAN's change to the finer mesh in its energy", "charge": 2, "stable_for_fermi_levels_eV": null, "net_spin_μB": 1, "structure": "One S lies on a 4-fold site of Si, with 3 Si at 2.33 Å and 1 Au at 2.69 Å. One Au lies on a 4-fold site of Si, with 3 Si at 2.42 to 2.43 Å and 1 S at 2.69 Å. Those two atoms are 2.69 Å apart. Its largest moments, in μB, are 0.23 on Si, 0.18 on Au and 0.13 on Si.", "energy_eV": {"HSE06": -12781.15}, "of_which_Kumagai_Oba_correction_eV": 0.474}, {"method": "HSE06, with r²SCAN's change to the finer mesh in its energy", "charge": 1, "stable_for_fermi_levels_eV": [0.0, 0.53], "net_spin_μB": 2, "structure": "One Au lies on a 4-fold site of Si, with 3 Si at 2.40 Å and 1 S at 2.70 Å. One S lies on a 4-fold site of Si, with 3 Si at 2.32 Å and 1 Au at 2.70 Å. Those two atoms are 2.70 Å apart. Its largest moments, in μB, are 0.39 on Au, 0.26 on Si, 0.26 on Si and 0.26 on Si.", "energy_eV": {"HSE06": -12781.147}, "of_which_Kumagai_Oba_correction_eV": 0.146, "nearest_atoms": ["Au -0.78 -0.78 0.78", "S 0.78 0.78 -0.78", "Si 2.05 2.05 0.69", "Si 2.05 -0.69 -2.05", "Si -0.69 2.05 -2.05", "Si 0.65 -2.15 2.15", "Si -2.15 0.65 2.15", "Si -2.15 -2.15 -0.65"], "next_state_found": {"method": "HSE06, with r²SCAN's change to the finer mesh in its energy", "higher_by_eV": {"HSE06": 0.03}, "net_spin_μB": 0, "structure": "One Au lies on a 4-fold site of Si, with 3 Si at 2.36 to 2.39 Å and 1 S at 2.79 Å. One S lies on a 4-fold site of Si, with 3 Si at 2.31 to 2.32 Å and 1 Au at 2.79 Å. Those two atoms are 2.79 Å apart."}}, {"method": "HSE06, with r²SCAN's change to the finer mesh in its energy", "charge": 0, "stable_for_fermi_levels_eV": [0.53, 0.97], "net_spin_μB": 1, "structure": "One S lies on a 4-fold site of Si, with 3 Si at 2.31 Å and 1 Au at 2.77 Å. One Au lies on a 4-fold site of Si, with 3 Si at 2.36 to 2.38 Å and 1 S at 2.77 Å. Those two atoms are 2.77 Å apart. Its largest moments, in μB, are 0.21 on Au, 0.19 on Si and 0.18 on Si.", "energy_eV": {"HSE06": -12780.616}, "of_which_Kumagai_Oba_correction_eV": 0, "nearest_atoms": ["S 0.81 0.82 0.76", "Au -0.81 -0.82 -0.76", "Si 2.07 2.07 -0.70", "Si -0.66 2.07 2.03", "Si 2.06 -0.65 2.03", "Si -2.11 -2.10 0.72", "Si 0.67 -2.01 -2.18", "Si -2.02 0.67 -2.18"]}, {"method": "HSE06, with r²SCAN's change to the finer mesh in its energy", "charge": -1, "stable_for_fermi_levels_eV": [0.97, 1.14], "net_spin_μB": 0, "structure": "One Au lies on a 4-fold site of Si, with 3 Si at 2.35 Å and 1 S at 2.72 Å. One S lies on a 4-fold site of Si, with 3 Si at 2.30 Å and 1 Au at 2.72 Å. Those two atoms are 2.72 Å apart.", "energy_eV": {"HSE06": -12779.647}, "of_which_Kumagai_Oba_correction_eV": 0.048, "nearest_atoms": ["Au -0.79 0.79 0.79", "S 0.79 -0.79 -0.79", "Si 2.04 0.68 -2.04", "Si 2.04 -2.04 0.68", "Si -0.68 -2.04 -2.04", "Si -2.07 -0.69 2.07", "Si -2.08 2.07 -0.70", "Si 0.69 2.07 2.08"]}], "search": {"charges_tried": [-3, -2, -1, 0, 1, 2, 3, 4, 5], "r2SCAN_relaxations_in_the_small_cell": 415, "r2SCAN_relaxations_in_the_main_cell": 24, "HSE06_relaxations": 8}, "host_crystal": {"lattice": "relaxed in r²SCAN", "primitive_cell_Å": ["0.0000 2.7221 -2.7221", "-2.7221 -2.7221 0.0000", "0.0000 2.7221 2.7221"], "atoms_Å": ["Si -2.0415 0.6805 -2.0416", "Si -0.6805 2.0416 2.0416"], "static_permittivity_in_r2SCAN_xx_yy_zz": [11.7, 11.7, 11.7], "supercells": {"small": {"atoms": 64, "nearest_image_Å": 10.9}, "main": {"atoms": 216, "nearest_image_Å": 16.3, "matrix": [[-3, -6, -3], [-3, 0, 3], [-3, 0, -3]], "k_point": [0.23, -0.23, -0.25]}, "large": {"atoms": 512, "nearest_image_Å": 21.8}}}, "notes_on_the_results": {"notes_with_values_in_HSE06_unless_they_name_another_method": ["Au_Si–S_Si(+1) has another spin within 0.1 eV, so its spin is undecided.", "Au_Si(+1) has another spin within 0.1 eV, so its spin is undecided.", "Au_Si(0) has another spin within 0.1 eV, so its spin is undecided.", "Au_Si(-1) has another spin within 0.1 eV, so its spin is undecided."]}, "run_times": ["search of many r²SCAN relaxations, four at a time, in the small cell, 14 runs (64 atoms): 468 to 1,202 s each on 16 vCPUs (AMD EPYC).", "r²SCAN relaxation, in the main cell, 28 runs: 70 to 590 s each on 8 vCPUs (AMD EPYC, Intel Xeon).", "HSE06 band edges, in the primitive cell (2 atoms): 7 s on 32 vCPUs (AMD EPYC).", "r²SCAN band edges, in the primitive cell, 2 runs (2 atoms): 6 to 14 s each on 32 vCPUs (AMD EPYC).", "HSE06 relaxation, in the main cell, 9 runs: 7 to 17 s each on one H100.", "r²SCAN single point, in the main cell on 2×2×2 k-points, 20 runs: 87 to 896 s each on 16 vCPUs (AMD EPYC, Intel Xeon).", "r²SCAN single point, in the main cell, 8 runs: 67 to 213 s each on 8 vCPUs (AMD EPYC).", "r²SCAN relaxation, in the large cell: 113 s on 32 vCPUs (AMD EPYC).", "r²SCAN relaxation, in the large cell, 4 runs: 12 to 19 s each on one H100."]}